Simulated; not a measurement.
{"formula": "Pt5Cu2Al", "space_group": "Pbam", "property": "relaxed structure and formation energy", "method": {"name": "r²SCAN", "program": "our DFT code", "known_error": "On alloys and other crystals with few anions or none in our tests, it missed measured formation enthalpies by 0.05 eV per atom and volumes by 1.5% on average. Its competing phases and elements may have used any of our builds. Put on one zero, their energies agreed within 0.13 meV per atom in nine of ten, but about one magnetic run in fifty ended in another state."}, "notes": ["A learned potential took the relaxation's first steps, and DFT finished it. No distortion of lower symmetry was looked for, except any that an order of spins or orbitals brings, so the crystal may be unstable against one.", "The values with spin–orbit coupling rest on a further run, with no atom moved. All the others leave it out. In our tests on six compounds, our DFT code and VASP differed by 0.01 eV per atom on average in the coupling's effect on the formation energy.", "The hull is built from a list of measured and predicted phases of these elements, in the same method. Most of those were relaxed by a learned potential and then loosely by DFT, which in a few left the potential's cell as it was.", "In our tests the cohesive energies of 22 transition metals missed by 0.4 eV per atom on average, and a compound carries its elements' errors in proportion.", "The states at the Fermi level are averaged over about 0.1 eV.", "A label such as Pt1 counts that element's sites, in the structure's order.", "The formation energy is relative to fcc Pt, fcc Cu and fcc Al.", "Our list of phases has no other structure of this formula, so none was compared."], "structure": {"cell": {"a": 5.371, "b": 10.697, "c": 3.935}, "sites": [["Pt", "2a", 0, 0, 0], ["Pt", "4g", 0.0392, 0.2593, 0], ["Pt", "4h", 0.2121, 0.6111, 0.5], ["Cu", "4h", 0.2099, 0.8663, 0.5], ["Al", "2c", 0, 0.5, 0]], "relaxed_in": "r²SCAN", "before_relaxation": {"source": "a calculated one from the Alexandria database", "space_group": "Pbam", "cell": {"a": 5.447, "b": 10.765, "c": 3.965}, "sites": [["Pt", "2a", 0, 0, 0], ["Pt", "4g", 0.0385, 0.2585, 0], ["Pt", "4h", 0.2122, 0.6118, 0.5], ["Cu", "4h", 0.211, 0.8665, 0.5], ["Al", "2c", 0, 0.5, 0]]}}, "values": {"formation_energy_eV_per_atom": -0.438, "energy_above_hull_meV_per_atom": 22, "cohesive_energy_eV_per_atom": 5.41, "band_gap_eV": 0.0, "states_at_fermi_level_per_eV_per_atom": 0.55, "unenhanced_sommerfeld_coefficient_mJ_per_K2_per_mol_of_atoms": 1.29, "density_g_per_cm3": 16.59, "volume_Å3_per_atom": 14.13, "magnetic_order": "none", "formation_energy_with_spin_orbit_eV_per_atom": -0.414, "band_gap_with_spin_orbit_eV": 0.0, "states_at_fermi_level_with_spin_orbit_per_eV_per_atom": 0.56, "dimensions_of_bonding": 3, "is_polar": false, "nearest_neighbours_Å": {"Pt–Al": 2.57, "Pt–Cu": 2.64}, "neighbours": {"Pt1": "4 Cu at 2.68 Å, 2 Al at 2.69 Å and 6 Pt (4 at 2.77 and 2 at 2.78 Å) [cuboctahedron]", "Pt2": "1 Al at 2.58 Å, 4 Cu (2 at 2.64 and 2 at 2.73 Å) and 7 Pt at 2.69 to 2.86 Å [cuboctahedron]", "Pt3": "2 Al at 2.57 Å, 4 Cu at 2.65 to 2.73 Å and 6 Pt (2 at 2.76, 2 at 2.77 and 2 at 2.86 Å) [cuboctahedron]", "Cu": "10 Pt at 2.64 to 2.73 Å and 2 Al at 2.89 Å [cuboctahedron]", "Al": "8 Pt (4 at 2.57, 2 at 2.58 and 2 at 2.69 Å) and 4 Cu at 2.89 Å [cuboctahedron]"}, "shortest_distances_of_other_pairs_Å": {"Cu–Cu": 3.64, "Al–Al": 3.93}, "lowest_mixture_of_other_formulas": [{"formula": "Pt3Al", "space_group": "P4/mbm", "share_of_atoms": 0.5, "formation_energy_eV_per_atom": -0.736, "structure_is_from": "the Materials Project"}, {"formula": "PtCu", "space_group": "R-3m", "share_of_atoms": 0.5, "formation_energy_eV_per_atom": -0.184, "structure_is_from": "the Materials Project"}], "energy_above_that_mixture_meV_per_atom": 22}, "notes_on_the_results": {"notes": ["No lower state came from starting with parallel spins."]}, "run_times": {"relaxation_and_ground_state": ["The learned potential PET-MAD, first guess at the structure, which DFT may not use (16 atoms): 11 s on 4 vCPUs (AMD EPYC).", "Our DFT code, r²SCAN single point, 2 runs (16 atoms): 23 s (140 k-points, light settings) and 30 s (48 k-points, spin-polarised) on 4 vCPUs (Intel Xeon).", "Our DFT code, r²SCAN single point, 3 runs (16 atoms): from 7 s to 23 s (both of those: 140 k-points, spin-polarised, light settings) on 16 vCPUs, summing to 43 s.", "Our DFT code, r²SCAN relaxation (16 atoms, 180 k-points, 5 steps): 9 s on 16 vCPUs (AMD EPYC).", "Our DFT code, r²SCAN single point with band energies (16 atoms, 192 k-points, bands at 195 k-points): 23 s on 16 vCPUs (Intel Xeon).", "Our DFT code, r²SCAN single point with density of states (16 atoms, 108 k-points, 864-point k-mesh for the density of states): 26 s on 16 vCPUs (Intel Xeon).", "Our DFT code, r²SCAN+SOC single point with density of states (16 atoms, 108 k-points, 864-point k-mesh for the density of states): 93 s on 16 vCPUs (Intel Xeon).", "Together these used 56 vCPU-minutes."]}}